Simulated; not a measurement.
{"molecule": "WSF2", "what": "How difluorosulfidotungsten ionises, takes up an electron and breaks into ions, in the gas", "formula": "F2SW", "about": "Each species is calculated as one molecule in vacuum, in its lowest form found. Molecules are chosen to fill series, and some have never been made.", "series": ["The ions of WSFₙ, in the gas", "Ions by the loss of S from WSFₙ, in the gas", "Ions by the loss of F from WSFₙ, in the gas"], "method": {"program": "PySCF 2.15.1, with density fitting. Our own code converges most of its orbitals, by direct minimisation, moves the atoms, and does some of its sums in a faster order.", "structures": "Relaxed in ωB97X-D3(BJ) and def2-TZVP (def2-SVP on C and H past 12 atoms), with core potentials beyond Kr, and with diffuse s and p functions for an anion. Differences of its forces gave the harmonic vibrations. Hirshfeld's charges and spins rest on spherical, spin-restricted Hartree–Fock atoms in their ground configurations, with fractional fillings.", "search": "A neutral's shapes, conformers and spins were searched with the learned potential OrbMol-v2, and then with DFT. Each ion was relaxed in its likely spins, first in def2-SVP, from the neutral's structure, from forms that the potential proposed and, with up to 8 atoms, from stretched and bent ones. It's the lowest form that any start reached, even if its bonds changed. Other isomers weren't searched for, and may lie lower.", "energies": "Differences of single points on those structures, with all electrons and scalar relativity (X2C), in x2c-TZVPPall with diffuse s, p and d functions (on H, x2c-TZVPall with a diffuse s). Each electronic state is the lowest found in ωB97X-D3(BJ), and the other methods start from it. Open shells are unrestricted, and so is a singlet where that was found to lower it. The main method is ωB97M-V, whose VV10 term is added after convergence, and B2GP-PLYP is a double hybrid. Each species has the spin that is lowest in ωB97M-V, unless all three other functionals put another lower. PBE0, and r²SCAN more so, tend to spread a hole or an extra electron too widely, which makes such ions too stable. An anion counts only if it holds its electron, in ωB97M-V and at its own structure, since the energy of one that doesn't depends on the basis.", "CCSD(T)": "On BHandHLYP's determinant of the same state, in x2c-QZVPPall with diffuse s to f functions (on H, x2c-TZVPPall with diffuse s and p). The empty orbitals are cut to the natural ones with fillings over about 10⁻⁴, and MP2 adds the rest. The valence is correlated, with the outer core of groups 1 to 12 and the filled d shell of groups 13 and 14. It isn't extrapolated to a complete basis.", "shared_terms": "Every method's value includes the same spin–orbit shift, from two-component X2C with Boettger's screening, in a split-valence basis, with 30% exact and 70% non-collinear Slater exchange, whose spin part is scaled where a transition metal's spin would otherwise change. In tests that scaling itself lowered a state by up to 0.14 eV (2% of an ionisation energy), and which states had it isn't recorded. The shift can also miss much of a degenerate level's lowering, which matters most in small radicals of heavy metals. Adiabatic values and thresholds are for 0 K, with the same unscaled zero-point energies. Vertical ones have none. An affinity is positive where the anion lies below the neutral.", "neutrals_whose_search_was_refined_in_PBE0-D3(BJ)_in_dft": ["WF2"]}, "checks_against_measurements": ["On 24 measured vertical ionisation energies of transition metals' compounds (d⁰ and d¹⁰ halides and oxides, metallocenes and two carbonyls), ωB97M-V is off by a mean of 0.22 eV (2.3%), which passes the limit of 5% that was set beforehand, as do its trends. It had no case like this one, so this counts as unchecked.", "On 23 measured adiabatic ionisation energies of transition metals' compounds (small oxides, carbonyls, Cp compounds and three monofluorides), ωB97M-V is off by a mean of 0.22 eV (2.9%), which passes the limit of 5% that was set beforehand, as do its trends. It had no case like this one, so this counts as unchecked.", "On 36 measured adiabatic electron affinities of transition metals' compounds (mostly oxides and carbonyls, with only two halides), ωB97M-V is off by a mean of 0.20 eV (9.8%), which passes the limit of 12% that was set beforehand, as do its trends. It had no case like this one, so this counts as unchecked.", "On 14 measured vertical detachment energies (two thirds of them of metal halides' closed-shell anions), ωB97M-V is off by a mean of 0.13 eV (2.7%), but that is too few to judge. It gave no value for 1 more. Its mean signed error is -2.0%, and its largest is 0.22 eV. Its differences between related molecules are 17% off, and 5 of the 5 that are clearly not zero have the right sign. The other methods' mean errors are PBE0-D3(BJ) 11.1% on 14, r²SCAN-D4 15.0% on 14, B2GP-PLYP-D3(BJ) 5.4% on 14, CCSD(T) 1.2% on 14.", "On 16 measured thresholds of dissociative ionisation (of halomethanes, three hydrides and three carbonyls), ωB97M-V is off by a mean of 0.25 eV (2.1%), which passes the limit of 3% that was set beforehand, as do its trends. It had no case like this one, so this counts as unchecked.", "Vertical affinities and the other thresholds have no check of their own."], "check_of_the_search": "120 of these molecules, of up to 25 atoms, were drawn at random and calculated again from other starts, with twice the search. Of 63 main-group ones, 59 kept their ionisation energies and adiabatic affinity within 0.05 eV (about 0.5% of an ionisation energy), and in 1 a value changed by over 0.2 eV or only one search found the ion. Of 57 with a transition metal, 54 kept their ionisation energies and adiabatic affinity within 0.05 eV (about 0.5% of an ionisation energy), and in none a value changed by over 0.2 eV or only one search found the ion.", "check_in_a_second_code": "Psi4 1.11 repeated ωB97M-V's single points for 56 small molecules drawn at random, from its own first guess and with no search for the electronic state. Of 99 adiabatic ionisation energies and affinities, 88 agree within 0.02 eV (about 0.2% of an ionisation energy, or 1% of an affinity), and 9 differ by over 0.1 eV. In 8 of those Psi4's total energies are the higher, as they would be if it stopped in a higher state. The median difference is 0.3 meV. ", "doubts": ["Some of these results are doubtful; see the notes after them."], "ionisation": {"vertical_ionisation_energy": {"eV": {"ωB97M-V": 8.92, "PBE0-D3(BJ)": 8.77, "r²SCAN-D4": 8.69, "B2GP-PLYP-D3(BJ)": 8.94, "CCSD(T)": 8.84}, "agreement": "They agree on its sign, and span 0.25 eV (3% of ωB97M-V's).", "of_which_eV": {"spin–orbit": 0.11}}, "adiabatic_ionisation_energy": {"eV": {"ωB97M-V": 8.84, "PBE0-D3(BJ)": 8.67, "r²SCAN-D4": 8.6, "B2GP-PLYP-D3(BJ)": 8.81, "CCSD(T)": 8.79}, "agreement": "They agree on its sign, and span 0.24 eV (3% of ωB97M-V's).", "of_which_eV": {"zero-point": 0.01, "spin–orbit": 0.1}}, "the_ion's_relaxation_from_the_neutral's_structure_in_ωB97M-V_eV": -0.09, "the_orbital_that_is_emptied_in_ωB97M-V": {"percent_on": {"W 5d": 68, "W 6s": 28}, "rms_radius_Å": 1.4, "without_that_electron_it_is_a": "doublet"}}, "attachment": {"vertical_electron_affinity": {"eV": {"ωB97M-V": 1.32, "PBE0-D3(BJ)": 1.34, "r²SCAN-D4": 1.22, "B2GP-PLYP-D3(BJ)": 1.23, "CCSD(T)": 1.27}, "agreement": "They agree on its sign, and span 0.12 eV (9% of ωB97M-V's).", "of_which_eV": {"spin–orbit": -0.02}}, "adiabatic_electron_affinity": {"eV": {"ωB97M-V": 1.72, "PBE0-D3(BJ)": 1.66, "r²SCAN-D4": 1.58, "B2GP-PLYP-D3(BJ)": 1.57, "CCSD(T)": 1.66}, "agreement": "They agree on its sign, and span 0.15 eV (9% of ωB97M-V's).", "of_which_eV": {"zero-point": 0.02, "spin–orbit": -0.04}}, "anion's_vertical_detachment_energy": {"eV": {"ωB97M-V": 2.18, "PBE0-D3(BJ)": 1.99, "r²SCAN-D4": 1.95, "B2GP-PLYP-D3(BJ)": 2.13, "CCSD(T)": 2.13}, "agreement": "They agree on its sign, and span 0.23 eV (11% of ωB97M-V's).", "of_which_eV": {"spin–orbit": 0.06}}, "the_ion's_relaxation_from_the_neutral's_structure_in_ωB97M-V_eV": -0.39, "the_extra_electron's_orbital_in_the_relaxed_anion_in_ωB97M-V": {"percent_on": {"W 5d": 62, "W 6s": 36}, "rms_radius_Å": 1.6, "without_that_electron_it_is_a": "triplet"}}, "breaking": {"a_threshold_is": "The least energy that an electron has to bring, for two parts at rest in their lowest forms. An ion can appear later than that, since no barrier or rate of breaking is calculated, and attachment happens only at the molecule's resonances, which aren't calculated either. A negative threshold means that the step gives out energy. To break a bond into neutrals or an ion pair, an electron usually has to excite the molecule first, which can take several eV more than the energy given. Only the breaks that are listed were calculated, and another, such as one within a ligand or the loss of H2 or HX, may need less.", "breaks": [{"parts": [{"species": "WF2", "name": "tungsten difluoride", "spins": {"WF2": "triplet", "WF2⁺": "quartet", "WF2⁻": "quartet"}, "in_ωB97M-V_eV": {"adiabatic ionisation energy": 8.76, "adiabatic electron affinity": 0.95}}, {"species": "S", "name": "sulfur atom", "spins": {"S": "triplet", "S⁺": "quartet", "S⁻": "doublet"}, "in_ωB97M-V_eV": {"adiabatic ionisation energy": 10.38, "adiabatic electron affinity": 2.13}}], "thresholds": [{"bond dissociation energy at 0 K": "WSF2 → WF2 + S", "eV": {"ωB97M-V": 5.1, "PBE0-D3(BJ)": 5.42, "r²SCAN-D4": 5.87, "B2GP-PLYP-D3(BJ)": 5.48, "CCSD(T)": 5.35}, "agreement": "They agree on its sign, and span 0.77 eV (15% of ωB97M-V's).", "of_which_eV": {"zero-point": -0.05, "spin–orbit": -0.15}}, {"dissociative ionisation": "e⁻ + WSF2 → WF2⁺ + S + 2 e⁻", "eV": {"ωB97M-V": 13.85, "PBE0-D3(BJ)": 13.78, "r²SCAN-D4": 14.0, "B2GP-PLYP-D3(BJ)": 14.05, "CCSD(T)": 13.9}, "agreement": "They agree on its sign, and span 0.27 eV (2% of ωB97M-V's).", "of_which_eV": {"zero-point": -0.05, "spin–orbit": 0.09}, "dissociation_energy_of_WSF2⁺_into_these_in_ωB97M-V_eV": 5.02}, {"dissociative ionisation": "e⁻ + WSF2 → WF2 + S⁺ + 2 e⁻", "eV": {"ωB97M-V": 15.48, "PBE0-D3(BJ)": 15.82, "r²SCAN-D4": 16.25, "B2GP-PLYP-D3(BJ)": 15.74, "CCSD(T)": 15.6}, "agreement": "They agree on its sign, and span 0.77 eV (5% of ωB97M-V's).", "of_which_eV": {"zero-point": -0.05, "spin–orbit": -0.14}, "dissociation_energy_of_WSF2⁺_into_these_in_ωB97M-V_eV": 6.65}, {"dissociative attachment": "e⁻ + WSF2 → WF2⁻ + S", "eV": {"ωB97M-V": 4.15, "PBE0-D3(BJ)": 4.36, "r²SCAN-D4": 4.8, "B2GP-PLYP-D3(BJ)": 4.52, "CCSD(T)": 4.28}, "agreement": "They agree on its sign, and span 0.65 eV (16% of ωB97M-V's).", "of_which_eV": {"zero-point": -0.08, "spin–orbit": 0.08}, "dissociation_energy_of_WSF2⁻_into_these_in_ωB97M-V_eV": 5.87}, {"dissociative attachment": "e⁻ + WSF2 → WF2 + S⁻", "eV": {"ωB97M-V": 2.97, "PBE0-D3(BJ)": 3.35, "r²SCAN-D4": 3.74, "B2GP-PLYP-D3(BJ)": 3.48, "CCSD(T)": 3.33}, "agreement": "They agree on its sign, and span 0.77 eV (26% of ωB97M-V's).", "of_which_eV": {"zero-point": -0.05, "spin–orbit": -0.16}, "dissociation_energy_of_WSF2⁻_into_these_in_ωB97M-V_eV": 4.69}, {"ion pair": "e⁻ + WSF2 → WF2⁺ + S⁻ + e⁻", "eV": {"ωB97M-V": 11.73, "PBE0-D3(BJ)": 11.71, "r²SCAN-D4": 11.87, "B2GP-PLYP-D3(BJ)": 12.05, "CCSD(T)": 11.87}, "agreement": "They agree on its sign, and span 0.34 eV (3% of ωB97M-V's).", "of_which_eV": {"zero-point": -0.05, "spin–orbit": 0.08}}]}, {"parts": [{"species": "WSF", "name": "fluorosulfidotungsten", "spins": {"WSF": "quartet", "WSF⁺": "triplet", "WSF⁻": "triplet"}, "in_ωB97M-V_eV": {"adiabatic ionisation energy": 8.48, "adiabatic electron affinity": 2.15}}, {"species": "F", "name": "fluorine atom", "spins": {"F": "doublet", "F⁺": "triplet", "F⁻": "singlet"}, "in_ωB97M-V_eV": {"adiabatic ionisation energy": 17.43, "adiabatic electron affinity": 3.34}}], "thresholds": [{"bond dissociation energy at 0 K": "WSF2 → WSF + F", "eV": {"ωB97M-V": 6.12, "PBE0-D3(BJ)": 5.83, "r²SCAN-D4": 6.11, "B2GP-PLYP-D3(BJ)": 6.18, "CCSD(T)": 6.06}, "agreement": "They agree on its sign, and span 0.35 eV (6% of ωB97M-V's).", "of_which_eV": {"zero-point": -0.07, "spin–orbit": 0.14}}, {"dissociative ionisation": "e⁻ + WSF2 → WSF⁺ + F + 2 e⁻", "eV": {"ωB97M-V": 14.6, "PBE0-D3(BJ)": 14.33, "r²SCAN-D4": 14.51, "B2GP-PLYP-D3(BJ)": 14.57, "CCSD(T)": 14.52}, "agreement": "They agree on its sign, and span 0.27 eV (2% of ωB97M-V's).", "of_which_eV": {"zero-point": -0.06, "spin–orbit": 0.09}, "dissociation_energy_of_WSF2⁺_into_these_in_ωB97M-V_eV": 5.77}, {"dissociative ionisation": "e⁻ + WSF2 → WSF + F⁺ + 2 e⁻", "eV": {"ωB97M-V": 23.55, "PBE0-D3(BJ)": 23.26, "r²SCAN-D4": 23.64, "B2GP-PLYP-D3(BJ)": 23.55, "CCSD(T)": 23.38}, "agreement": "They agree on its sign, and span 0.38 eV (2% of ωB97M-V's).", "of_which_eV": {"zero-point": -0.07, "spin–orbit": 0.14}, "dissociation_energy_of_WSF2⁺_into_these_in_ωB97M-V_eV": 14.71}, {"dissociative attachment": "e⁻ + WSF2 → WSF⁻ + F", "eV": {"ωB97M-V": 3.97, "PBE0-D3(BJ)": 4.06, "r²SCAN-D4": 4.52, "B2GP-PLYP-D3(BJ)": 4.17, "CCSD(T)": 4.03}, "agreement": "They agree on its sign, and span 0.55 eV (14% of ωB97M-V's).", "of_which_eV": {"zero-point": -0.08, "spin–orbit": 0.09}, "dissociation_energy_of_WSF2⁻_into_these_in_ωB97M-V_eV": 5.69}, {"dissociative attachment": "e⁻ + WSF2 → WSF + F⁻", "eV": {"ωB97M-V": 2.78, "PBE0-D3(BJ)": 2.61, "r²SCAN-D4": 2.83, "B2GP-PLYP-D3(BJ)": 2.83, "CCSD(T)": 2.71}, "agreement": "They agree on its sign, and span 0.22 eV (8% of ωB97M-V's).", "of_which_eV": {"zero-point": -0.07, "spin–orbit": 0.14}, "dissociation_energy_of_WSF2⁻_into_these_in_ωB97M-V_eV": 4.5}, {"ion pair": "e⁻ + WSF2 → WSF⁺ + F⁻ + e⁻", "eV": {"ωB97M-V": 11.27, "PBE0-D3(BJ)": 11.11, "r²SCAN-D4": 11.23, "B2GP-PLYP-D3(BJ)": 11.22, "CCSD(T)": 11.18}, "agreement": "They agree on its sign, and span 0.16 eV (1% of ωB97M-V's).", "of_which_eV": {"zero-point": -0.06, "spin–orbit": 0.09}}]}], "notes": ["In ωB97M-V the lowest dissociative ionisation here is e⁻ + WSF2 → WF2⁺ + S + 2 e⁻, at 13.85 eV. It's the lowest in the other methods too.", "In ωB97M-V the lowest dissociative attachment here is e⁻ + WSF2 → WSF + F⁻, at 2.78 eV. It's the lowest in the other methods too."]}, "structures": [{"species": "WSF2", "spin": "singlet", "⟨S²⟩_in_ωB97M-V": 0.08, "spins_relaxed": ["singlet", "triplet"], "electronic_energies_of_other_low_spins_over_this_one_eV": {"triplet": {"ωB97M-V": 0.28, "PBE0-D3(BJ)": 0.12, "r²SCAN-D4": 0.19, "B2GP-PLYP-D3(BJ)": 0.36}}, "starts_relaxed": {"by the learned potential": 34, "by DFT": 10}, "in_ωB97X-D3(BJ)": {"parts": [{"part": "W", "count": 1, "Hirshfeld_charge_e": 0.5, "Hirshfeld_spin": 0.0}, {"part": "S", "count": 1, "distances_Å": {"W–S": 2.075}, "Hirshfeld_charge_e": -0.16, "Hirshfeld_spin": 0.0}, {"part": "F", "count": 2, "distances_Å": {"W–F": 1.833}, "Hirshfeld_charge_e": -0.17, "Hirshfeld_spin": 0.0}], "angles_degrees": {"F–W–F": [131], "F–W–S": [115]}, "zero_point_energy_eV": 0.155, "harmonic_wavenumbers_cm⁻¹": "129 173 186 616 669 723", "atoms_Å": "W 0.000 0.000 0.000; S -0.397 1.056 -1.741; F -1.395 -0.071 1.187; F 1.689 -0.707 0.100"}}, {"species": "WSF2⁺", "spin": "doublet", "⟨S²⟩_in_ωB97M-V": 0.77, "starts_relaxed": {"by the learned potential": 20, "by DFT": 8}, "in_ωB97X-D3(BJ)": {"parts": [{"part": "W", "count": 1, "Hirshfeld_charge_e": 1.02, "Hirshfeld_spin": 1.06}, {"part": "S", "count": 1, "distances_Å": {"W–S": 2.05}, "Hirshfeld_charge_e": 0.16, "Hirshfeld_spin": -0.08}, {"part": "F", "count": 2, "distances_Å": {"W–F": 1.804}, "Hirshfeld_charge_e": -0.09, "Hirshfeld_spin": 0.01}], "angles_degrees": {"F–W–F": [133], "F–W–S": [111]}, "zero_point_energy_eV": 0.166, "harmonic_wavenumbers_cm⁻¹": "67 199 210 642 773 786", "atoms_Å": "W 0.000 0.000 0.000; S -0.092 1.682 -1.169; F -1.380 -0.048 1.162; F 1.682 -0.652 0.054"}}, {"species": "WSF2⁻", "spin": "doublet", "⟨S²⟩_in_ωB97M-V": 0.76, "spins_relaxed": ["doublet", "quartet"], "electronic_energies_of_other_low_spins_over_this_one_eV": {"quartet": {"ωB97M-V": 0.34, "PBE0-D3(BJ)": 0.16, "r²SCAN-D4": 0.24, "B2GP-PLYP-D3(BJ)": 0.39}}, "starts_relaxed": {"by the learned potential": 40, "by DFT": 16}, "in_ωB97X-D3(BJ)": {"parts": [{"part": "W", "count": 1, "Hirshfeld_charge_e": 0.06, "Hirshfeld_spin": 0.93}, {"part": "S", "count": 1, "distances_Å": {"W–S": 2.139}, "Hirshfeld_charge_e": -0.48, "Hirshfeld_spin": -0.03}, {"part": "F", "count": 2, "distances_Å": {"W–F": 1.905}, "Hirshfeld_charge_e": -0.29, "Hirshfeld_spin": 0.05}], "angles_degrees": {"F–W–F": [108], "F–W–S": [126]}, "zero_point_energy_eV": 0.133, "harmonic_wavenumbers_cm⁻¹": "120 135 160 540 575 614", "atoms_Å": "W 0.000 0.000 0.000; S -0.423 1.111 -1.778; F -1.192 -0.280 1.459; F 1.639 -0.882 0.400"}}], "notes_on_the_results": {"doubts": ["ωB97M-V is 0.36 eV from CCSD(T) for e⁻ + WSF2 → WF2 + S⁻, so the main value is unsure.", "In the reference determinant of B2GP-PLYP-D3(BJ), WSF2⁺ is a mixture of spins (⟨S²⟩ is 0.90, against 0.75 for a pure doublet), which makes B2GP-PLYP-D3(BJ) less sure.", "The methods disagree on the spin of WF2: the singlet is lower in r²SCAN-D4, by up to 0.13 eV. The relaxed WF2 is taken as the triplet in every method.", "The methods disagree on the spin of WF2: the quintet is lower in r²SCAN-D4, by up to 0.09 eV. The relaxed WF2 is taken as the triplet in every method.", "The methods disagree on the spin of WF2⁻: the doublet is lower in r²SCAN-D4, by up to 0.04 eV. The relaxed WF2⁻ is taken as the quartet in every method.", "In the reference determinant of B2GP-PLYP-D3(BJ), WSF⁺ is a mixture of spins (⟨S²⟩ is 2.20, against 2.00 for a pure triplet), which makes B2GP-PLYP-D3(BJ) less sure.", "The methods disagree on the spin of WSF⁻: the singlet is lower in r²SCAN-D4, by up to 0.08 eV. The relaxed WSF⁻ is taken as the triplet in every method.", "In the reference determinant of B2GP-PLYP-D3(BJ), WSF2⁺ at the neutral's structure is a mixture of spins (⟨S²⟩ is 0.96, against 0.75 for a pure doublet), which makes B2GP-PLYP-D3(BJ) less sure."]}, "run_times": ["search over shapes, conformers and spins, with the learned potential OrbMol-v2, 2 runs (3 to 4 atoms): 13 to 14 s each on 4 vCPUs (AMD EPYC, Intel Xeon).", "ωB97X-D3(BJ) relaxations of a neutral species, with its vibrations, and its single points in four functionals and with spin–orbit coupling, and its ions at that structure, its Hartree–Fock orbitals and its dipole in small fields, in PySCF, 5 runs (1 to 4 atoms): 14 to 770 s each on 4 vCPUs (AMD EPYC, Intel Xeon).", "CCSD(T) in a quadruple-zeta basis, in PySCF, 6 runs (4 atoms): 99 to 998 s each on 16 vCPUs (AMD EPYC, Intel Xeon).", "search over the ions' shapes, conformers and spins, with the learned potential OrbMol-v2, 3 runs (3 to 4 atoms): 19 to 27 s each on 4 vCPUs (AMD EPYC, Intel Xeon).", "ωB97X-D3(BJ) relaxations of a cation, with its vibrations, and its single points in four functionals and with spin–orbit coupling, in PySCF, 5 runs (1 to 4 atoms): 10 to 485 s each on 4 vCPUs (AMD EPYC).", "ωB97X-D3(BJ) relaxations of an anion, with its vibrations, and its single points in four functionals and with spin–orbit coupling, in PySCF, 5 runs (1 to 4 atoms): 13 to 825 s each on 4 vCPUs (AMD EPYC).", "CCSD(T) in a quadruple-zeta basis, in PySCF, 12 runs (3 atoms): 111 to 309 s each on 8 vCPUs (AMD EPYC, Intel Xeon).", "CCSD(T) in a quadruple-zeta basis, in PySCF, 6 runs (1 atoms): 6 to 8 s each on 4 vCPUs (AMD EPYC).", "a repeat of two charges' ωB97M-V single points, for the orbital between them, in PySCF, 2 runs (4 atoms): 46 to 67 s each on 4 vCPUs (Intel Xeon)."]}